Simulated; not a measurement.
{"formula": "Mg3Se2S", "space_group": "Cc", "property": "surface energy and band edges", "of": {"face": "(0 0 1)", "terminations": ["half a plane of Mg, with 2 Mg at 0.09 Å beneath it as cut", "half a plane of Mg, with Se2S at 2.47 Å beneath it as cut"]}, "method": {"name": "r²SCAN+rVV10 on a slab", "program": "dft"}, "notes": ["The cut leaves half of one plane on each side, and a face that ends in a whole plane can have very different values.", "The cut breaks 6.8 Mg–Se (2.56 to 2.57 Å) and 2.3 Mg–S (2.46 Å) bonds per nm², for the two new faces together.", "The slab's two sides differ, so its energy and stress are their means, and any pair of numbers is in the order of the terminations.", "The slab is bare and stoichiometric. A learned potential (PET-OMat) chose its cut.", "The remaining notes are on the crystal's structure and ground state.", "The gap in r²SCAN+rVV10 is typically 20 to 30% too narrow, by our tests."], "caution": "Some of these results are doubtful; see the notes after them.", "values": {"mean_surface_energy_J_per_m2": null, "ionisation_energy_eV": null, "electron_affinity_eV": null}, "structure": {"cell": {"a": 7.143, "b": 12.379, "c": 7.138, "beta": 109.4}, "sites": [["Mg", "4a", 0, 0.0774, 0], ["Mg", "4a", 0.0032, 0.2436, 0.5133], ["Mg", "4a", 0.0176, 0.4162, 0.0138], ["Se", "4a", 0.3811, 0.0839, 0.1337], ["Se", "4a", 0.3824, 0.2525, 0.6336], ["S", "4a", 0.3818, 0.4186, 0.1342]], "relaxed_in": "r²SCAN+rVV10", "starting_structure": "a calculated one from the Alexandria database", "slab": {"atoms": 72, "thickness_A": 20.2, "surface_cell": {"a": 7.15, "b": 12.37, "gamma": 90.0}}}, "ground_state": {"method": "r²SCAN+rVV10", "program": "dft", "energy_above_hull_meV_per_atom": 39, "magnetic_order": "none"}, "notes_on_the_results": {"notes": ["As cut, the slab has an electric field inside, from a polar cut or from charge that passes between its sides, and it wasn't relaxed. Another termination of this face needn't have one. Such a field tilts a slab's levels, and makes its energy depend on its thickness. So its figures are unreliable, and none is given as a value."], "on_the_method": {"known_error": "None applies, since it gives no value."}}, "run_times": {"this_property": ["The learned potential PET-OMat, first guess at the structure, which DFT may not use (12 atoms): 11 s on 4 vCPUs (Intel Xeon).", "The learned potential PET-OMat, screening and relaxations of candidate slabs, 3 runs (at most 128 atoms): from 36 s (1 face) to 6.4 min (15 faces) on 16 vCPUs, summing to 8.6 min.", "r²SCAN+rVV10 single point, 9 runs: from 19 s (12 atoms, 48 k-points) to 5.1 min (72 atoms, 6 k-points, cell with vacuum) on 4 vCPUs, summing to 13 min.", "r²SCAN+rVV10 single point, 2 runs (cell with vacuum): 3.6 min (72 atoms, 40 k-points) and 3.8 min (96 atoms, 4 k-points) on 16 vCPUs.", "r²SCAN+rVV10 single point (24 atoms, 400 k-points): 7 s on one H100 GPU.", "r²SCAN+rVV10 relaxation in a fixed cell, 3 runs (9 k-points, cell with vacuum): from 35 s (24 atoms, 4 steps) to 2.3 min (36 atoms, 5 steps) on 4 vCPUs, summing to 3.9 min.", "r²SCAN+rVV10 relaxation in a fixed cell (36 atoms, 9 k-points, cell with vacuum, 4 steps): 35 s on 16 vCPUs (Intel Xeon).", "r²SCAN+rVV10 single point with band energies, 3 runs (cell with vacuum): from 42 s (36 atoms, 9 k-points, bands at 20 k-points) to 3.5 min (96 atoms, 4 k-points, bands at 14 k-points) on 16 vCPUs (AMD EPYC), summing to 4.9 min.", "HSE06 single point with band energies (12 atoms, 3×3×3 k-mesh, bands at 3 k-points): 29 s on 16 vCPUs (Intel Xeon Platinum 8488C).", "r²SCAN+rVV10 single point with band energies (12 atoms, 3×3×3 k-mesh, bands at 1 k-point): 19 s on 4 vCPUs (Intel Xeon Platinum 8375C).", "r²SCAN+rVV10 single point, 3 runs: from 14 s (12 atoms, 36 k-points) to 19 s (24 atoms, 4 k-points, cell with vacuum) on 4 vCPUs (AMD EPYC), summing to 51 s.", "r²SCAN+rVV10 single point, 9 runs: from 12 s (60 atoms, 1 k-point, cell with vacuum) to 1.9 min (36 atoms, 64 k-points, cell with vacuum) on 16 vCPUs (AMD EPYC), summing to 7.1 min.", "HSE06 single point, 4 runs (cell with vacuum): from 23 s (24 atoms, 4 k-points) to 80 s (24 atoms, 9 k-points) on 16 vCPUs (AMD EPYC), summing to 2.9 min.", "r²SCAN+rVV10 relaxation in a fixed cell, 5 runs (cell with vacuum): from 22 s (24 atoms, 9 k-points, 5 steps) to 2.0 min (96 atoms, 4 k-points, 4 steps) on 16 vCPUs (AMD EPYC), summing to 5.4 min.", "Together these used 11 vCPU-hours and 7 s of an H100.", "These runs were for 5 cuts of its faces together."]}}